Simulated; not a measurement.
{"material": "amorphous Ni₆₀Hf₃₁Ta₉", "nominal_atomic_percent": {"Hf": 31.0, "Ni": 60.0, "Ta": 9.0}, "how_its_cells_were_made": "The learned potential PET-MAD-S 1.6 cooled 6 melts of about 99 atoms (starting temperature 2200 to 2400 K) at 17 to 19 K/ps, with its pressure corrected to DFT's, to 45% of their starting temperature, and then to 300 K in a few ps. VASP, in r²SCAN at one k-point, without spin, then relaxed each glass's atoms and volume at 0 K. So fast a quench leaves more disorder than a real glass has, and the composition may really crystallise or unmix.", "cells": 6, "density": {"method": "The volume that VASP's r²SCAN gave after the learned potential's quench.", "known_error": "Against 31 measured amorphous metals it was 3% high on average, and its root-mean-square error in a change was 9%.", "g_per_cm3": 12.3}, "resistivity": {"method": "Calculated by the Kubo–Greenwood formula, in r²SCAN without spin, by our plane-wave PAW DFT code, at 500 eV on a shifted 3×3×3 mesh. The formula's delta function is broadened to a half-width of 0.1 eV at 1/e of its height. The cells' conductivities are averaged over the axes and then over the cells. The structure is VASP's relaxed one, with no thermal motion, so the temperature enters only by the Fermi function. Spin–orbit coupling, localisation beyond the cell, and a real sample's impurities, voids and surfaces are left out.", "known_error": "It narrowly missed our bar on 93 measured amorphous metals with under 40% of Mn, Fe and Co. It was about 10% low on average, and the root-mean-square error of the logarithm was 26% (32% among films), against 53% for one constant. By a split made afterwards, the 71 that are based on transition metals give 21% against 28%, with 83% of clearly different pairs in the right order, where our bar is 85%. All ten that measure over 300 µΩ cm came out at 0.4 to 0.7 of that. Only one of the 93 held nitrogen, and none was a boride or phosphide of an early transition metal.", "numerical_tests": "In tests on other cells, a 4×4×4 mesh moved seven resistivities by −2 to +7%. In PBEsol, 200 atoms moved three glasses' by about 1%, and raised a better conductor's by 19%. Our own sum on VASP's matrix elements agreed within 3% in three cells, in r²SCAN and PBEsol.", "cautions": ["Some of these results are doubtful; see the notes after them."], "at_300_k_microohm_cm": 176.0, "its_standard_error_over_the_cells": 3.0, "by_cell_microohm_cm": {"1": 191.0, "2": 182.0, "3": 170.0, "4": 173.0, "5": 170.0, "6": 173.0}, "at_other_broadenings_microohm_cm": {"0.05 eV": 178.0, "0.2 eV": 171.0, "0.4 eV": 169.0}, "notes_on_the_results": {"cautions": ["In cell 5, Bragg reflections are stronger than in most of our glasses, and such partial order can lower the resistivity.", "Among the checked alloys that were calculated at 100 to 200 µΩ cm, one constant did as well as this method (22%), so a small difference from another such alloy may not be real."]}}, "thermal_conductivity": {"method": "The electrons' part is from the same Kubo–Greenwood sums, in r²SCAN without spin, by our plane-wave PAW DFT code. The vibrations' part is by the harmonic theory of Allen and Feldman, in r²SCAN without spin, by our plane-wave PAW DFT code. That relaxed the atoms of cells 1 and 2 again, and found the force constants by perturbation theory, at 500 eV and Γ with the levels smeared by 0.2 eV. They were interpolated to 4×4×4 wavevectors, and the theory's delta function was given a standard deviation of 0.49 to 0.52 meV. The structure is frozen at every temperature. Anharmonicity and the long free paths of sound waves are left out.", "known_error": "It failed our check on 17 totals from laboratories, with a root-mean-square error of the logarithm of 44%, against 42% for a guess from one resistivity for all. Without one paper's three Fe–Sn films, whose values are indirect, those are 27 and 39%. By a split made afterwards, the seven non-magnetic ones, all bulk glasses of Zr or Pd, give 9 and 15%, but are too few to judge by. The electrons' part has the resistivity's error. In five non-magnetic glasses the vibrations' part was 0.4 to 0.8 of what the measured total leaves after the Wiedemann–Franz law. Only room temperature was compared.", "total_at_300_k_w_per_m_k": 4.69, "electrons_part_at_300_k_w_per_m_k": 4.2, "their_lorenz_number_v2_per_k2": 2.46e-08, "vibrations_part_at_300_k_w_per_m_k": 0.5, "total_by_temperature_w_per_m_k": {"100 K": 1.8, "150 K": 2.54, "200 K": 3.26, "250 K": 3.98, "300 K": 4.69, "400 K": 6.12, "500 K": 7.55, "600 K": 8.97}}, "thermopower": {"method": "The same Kubo–Greenwood sums, in r²SCAN without spin, by our plane-wave PAW DFT code.", "known_error": "It isn't converged in the mesh or the broadening, and halving or doubling that flipped its sign in about a third of 270 alloys. In three papers' nine glasses, eight of them based on Ca or Ga, its sign was right, and its root-mean-square error was 4 µV/K, against 6 for guessing zero. It didn't follow their changes with composition.", "at_300_k_microvolt_per_k": 0.1, "its_standard_error_over_the_cells": 0.8, "at_other_broadenings_microvolt_per_k": {"0.05 eV": 0.7, "0.2 eV": 0.2}}, "density_of_states": {"method": "Our sums over the same levels, in r²SCAN without spin, by our plane-wave PAW DFT code, each broadened by exp(−x²/s²) with s = 0.15 eV, and counting both spins.", "known_error": "It wasn't checked against measurements. A measured Sommerfeld coefficient is larger than the bare one, by the electrons' coupling to vibrations and spins.", "at_the_fermi_level_per_ev_and_atom": 0.71, "bare_sommerfeld_coefficient_mj_per_k2_and_mole_of_atoms": 1.7, "by_depth_below_the_fermi_level_per_ev_and_atom": {"0.5 eV": 0.82, "1 eV": 1.25, "1.5 eV": 2.07, "2 eV": 2.15, "2.5 eV": 2.18, "3 eV": 2.05, "3.5 eV": 1.42, "4 eV": 1.07, "4.5 eV": 0.74, "5 eV": 0.39, "5.5 eV": 0.23, "6 eV": 0.18, "6.5 eV": 0.16, "7 eV": 0.09, "7.5 eV": 0.1, "8 eV": 0.06}}, "thermodynamics": {"method": "Our harmonic sums over the modes of cells 1 and 2, in r²SCAN without spin, by our plane-wave PAW DFT code, at constant volume and with no part for electrons or spins.", "known_error": "They weren't checked against measurements. They leave out anharmonicity, expansion, the glass transition and the configurational entropy.", "heat_capacity_j_per_g_k": {"100 K": 0.156, "150 K": 0.192, "200 K": 0.208, "250 K": 0.216, "300 K": 0.221, "400 K": 0.226, "500 K": 0.229, "600 K": 0.23}, "vibrational_entropy_at_300_k_j_per_k_and_mole_of_atoms": 36.4, "zero_point_energy_mev_per_atom": 28.5}, "run_times": ["r²SCAN ground state and Kubo–Greenwood sums in our DFT code, 6 runs (96 to 102 atoms): 414 to 470 s each on 16 vCPUs (AMD EPYC).", "r²SCAN relaxation, perturbation theory and Allen–Feldman sums in our DFT code, 2 runs (96 to 101 atoms): 958 to 1,250 s each on 16 vCPUs (AMD EPYC)."]}